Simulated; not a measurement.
{"fragment": "Ni(CH2CHCH2)2", "formula": "NiC6H10", "face": "Ni(111)", "about": "Part of a network of reactions for the thermal atomic layer deposition of Ni on itself. The slab was cut from the crystal at rev-vdW-DF2's lattice (a = 3.497 Å), and is 6.1 Å thick, with its lowest 50% of atoms held. It's a magnet in rev-vdW-DF2, with up to 0.7 μB on an atom, and the learned potentials that proposed its structures take no spin. In rev-vdW-DF2's tests of this slab with Cl, CO and an adatom, a finer k-mesh than the energies' moved an energy of adsorption by up to 0.01 eV (0.8%), a wider cell (where the site was the same) by 0.007 eV (0.4%), and more held layers by 0.01 eV (0.6%), where the percentages are of those energies' mean size. r²SCAN+rVV10 makes the clean slab a stronger magnet than rev-vdW-DF2 does (0.81 μB an atom against 0.65), and can stand apart on it: counted from CH₄ and H₂, it puts a C atom 0.48 eV higher, against at most 0.13 on the pure metals without spin.", "method": "Plane-wave PAW DFT. rev-vdW-DF2 made the structures and vibrations, from starts that learned potentials proposed, and r²SCAN+rVV10, optB88-vdW and RPBE are single points on those structures. optB88-vdW is close kin to rev-vdW-DF2, so their agreement shows little, and RPBE has no dispersion, so it binds large fragments too weakly. A star marks what is adsorbed. Each fragment is alone in its cell on a clean face, where a film that grows is crowded and rough. Energies are electronic, with no zero-point energy unless they say so. The slab is Ni64, with its lowest 32 atoms held, in a cell of 0.85 nm² by 22.5 Å, with a dipole correction. Its k-mesh is 2×2 shifted for structures and 3×3 shifted for energies, which are extrapolated from a Gaussian smearing of 0.2 eV. Each energy had a search for lower electronic states. rev-vdW-DF2's also tested for a magnet, and the other methods have spin only where it found one. Free molecules and solids were relaxed in rev-vdW-DF2 too, in cells and meshes of their own, and each method has one cutoff for them and the slab. Atoms count as bonded within 1.22 times the sum of their covalent radii plus 0.1 Å, and hollows of different stacking aren't told apart. Wavenumbers are with the slab held still, so by the reduced mass the stretch of a bond to one of its atoms is too low, by up to about half where that atom is much the lighter.", "search": "The learned potential PET-MAD relaxed 112 starts, which were made by bringing the free molecule down onto the face, and as that could put its centre on the slab, 72 more that were docked. It then tried 96 changes to the lowest. Another learned potential relaxed 144 more starts. DFT relaxed 5 of the proposed structures.", "known_errors": ["Against 9 binding energies of H, O and small molecules on Ru, Rh and Ir, derived from measurements, the mean absolute error was 0.33 eV (29% of the mean size) in rev-vdW-DF2, 0.49 (43%) in r²SCAN+rVV10, 0.33 (29%) in optB88-vdW and 0.29 (25%) in RPBE. In rev-vdW-DF2, all of them were too strong. RPBE's error is mostly that of NH₃ and two alkanes, which it binds too weakly or not at all. In rev-vdW-DF2, 7 differences between them of over 0.2 eV (0.61 on average) were 25% off, and 100% had the right sign. So rev-vdW-DF2 missed our pass mark (0.2 eV and 25%, with differences under 50% off and 85% right in sign). Trends between faces are barely tested. No measured case had a halogen, a precursor or a large ligand, or was on Mo or a compound.", "In all 26 whole reactions that were checked against tabulated enthalpies (of metal halides, carbonyls and RuO₄), all four methods put the way from the gaseous precursor to the film too far uphill, by a mean 1.6 to 1.9 eV a molecule (47% to 57% of the mean size). Their spread doesn't show this error, and how it's shared among the steps is unknown.", "A random 75 early fragments were searched again, about three times as hard and from another seed. In rev-vdW-DF2 that found a state over 0.1 eV lower (3% of a mean formation energy) in 6 of them, by at most 0.8 eV. The larger ones among them had had about 50 to 65 starts on PET-MAD, where later ones have 112."], "first_starts_that_became_something_else_on_PET-MAD": {"Ni(CH2CHCH2)(CH2CHCH)* + H*": 7, "Ni(CH2CHCH2)* + CH2CHCH2*": 4, "NiH(CH2CHCH2)* + CH2CHCH*": 3, "Ni(CH2CHCH2)* + CH2CHCH* + H*": 1}, "adsorption_energy_eV": {"reaction": "Ni(CH2CHCH2)2(g) → Ni(CH2CHCH2)2*", "rev-vdW-DF2": -2.07, "r²SCAN+rVV10": -2.34, "optB88-vdW": -1.94, "RPBE": -0.03, "range": "2.31 eV, 145% of their mean size (0.40 eV without RPBE)", "signs": "too near zero to tell"}, "formation_energy_eV": {"reaction": "Ni(solid) + 6 CH4(g) → Ni(CH2CHCH2)2* + 7 H2(g)", "rev-vdW-DF2": 5.24, "r²SCAN+rVV10": 5.72, "optB88-vdW": 5.32, "RPBE": 7.73, "range": "2.49 eV, 41% of their mean size (0.48 eV without RPBE)", "signs": "agree"}, "desorption": {"about": "Whole, by detailed balance with an ideal gas, assuming that every collision sticks with no barrier, on 15 sites a nm². It may react sooner. The adsorbate's atoms vibrate harmonically on a rigid slab, with imaginary modes and those under 50 cm⁻¹ raised to that, which understates the entropy of what is loosely bound.", "°C": [200, 300, 400], "rev-vdW-DF2_zero_point_change_on_adsorbing_eV": -0.1, "free_energy_of_adsorption_at_10_Pa_eV": {"rev-vdW-DF2": [-0.79, -0.51, -0.23], "r²SCAN+rVV10": [-1.06, -0.78, -0.5], "optB88-vdW": [-0.66, -0.38, -0.1]}, "log10_rate_constant_per_s": {"rev-vdW-DF2": [-4.6, -0.7, 2.0], "r²SCAN+rVV10": [-7.5, -3.1, 0.0], "optB88-vdW": [-3.2, 0.5, 3.0], "range": [4.3, 3.6, 3.0]}, "unbound_at_this_structure_or_too_weakly_bound_for_a_rate_in": ["RPBE"]}, "in_rev-vdW-DF2": {"bonded": "Ni to 4 Ni; C to 3 Ni (×2); C to 1 Ni (×2)", "bonds_to_the_slab_Å": {"Ni1–Ni(s)": [2.34, 2.35, 2.65, 2.69], "C2–Ni(s)": [2.09, 2.12, 2.2], "C5–Ni(s)": [2.2], "C10–Ni(s)": [2.1, 2.12, 2.26], "C13–Ni(s)": [2.14]}, "own_bonds_Å": {"Ni1–C5": 2.26, "C2–C5": 1.47, "Ni1–C7": 1.95, "C5–C7": 1.43, "C10–C13": 1.46, "Ni1–C15": 1.95, "C13–C15": 1.43}, "bader_charge_e": -0.42, "bader_charges_e": {"Ni1": 0.33, "C2": -0.29, "C5": -0.12, "C7": -0.12, "C10": -0.27, "C13": -0.11, "C15": -0.12}, "work_function_eV": {"clean": 5.33, "with_it": 4.02}, "d_band_centre_of_the_bonded_atoms_when_clean_eV": -1.46, "moment_of_the_cell_μB": {"clean": 41.45, "with_it": 40.03}, "largest_move_of_a_slab_atom_Å": 0.25, "wavenumbers_cm-1": "75 80 94 131 150 155 178 192 213 265 279 328 334 453 463 492 509 616 625 689 711 837 850 905 912 919 932 995 1003 1025 1055 1155 1161 1182 1191 1255 1274 1355 1362 1426 1431 2584 2628 2751 2819 2971 2983 2999 3006 3065 3075", "poses_and_their_eV_above_it_on_the_structures_mesh": [["Ni to 4 Ni; C to 3 Ni (×2); C to 1 Ni (×2)", 0.0], ["Ni to 4 Ni; C to 3 Ni (×2); C to 1 Ni (×2)", 0.02], ["Ni to 3 Ni; C to 2 Ni; H to 1 Ni (×3); C to 3 Ni", 0.25], ["Ni to 3 Ni; C to 3 Ni (×2); H to 1 Ni (×2)", 0.28]], "structure_Å": "Ni1 0.00 0.00 1.90; C2 -1.90 2.52 1.64; H3 -1.08 3.20 1.98; H4 -2.89 3.03 1.85; C5 -1.84 1.23 2.36; H6 -2.77 0.66 2.42; C7 -0.86 0.96 3.36; H8 -1.15 0.30 4.19; H9 -0.16 1.76 3.64; C10 2.03 -2.61 1.70; H11 1.20 -3.27 2.05; H12 3.02 -3.12 1.88; C13 1.99 -1.30 2.36; H14 2.93 -0.74 2.41; C15 0.98 -0.93 3.31; H16 0.28 -1.72 3.62; H17 1.30 -0.26 4.11; Ni(s) -0.63 -1.17 -0.04; Ni(s) -1.74 0.99 0.18; Ni(s) 1.82 -1.08 0.24; Ni(s) 0.72 1.07 -0.05; Ni(s) -3.06 3.13 0.01; Ni(s) -0.56 3.20 0.04; Ni(s) 0.65 -3.27 0.03; Ni(s) 3.14 -3.19 0.02"}, "run_times": ["a search for a fragment's poses with the learned potential PET-MAD (81 atoms): 1,341 s on 16 vCPUs (AMD EPYC).", "relaxations with a learned potential, and not DFT (81 atoms): 28 s on one shared H100.", "rev-vdW-DF2 relaxation of a slab, 6 runs (64 to 81 atoms): 78 to 562 s each on 16 vCPUs (AMD EPYC, Intel Xeon).", "rev-vdW-DF2 single point on a slab, with a search for lower electronic states, 3 runs (64 to 81 atoms): 145 to 381 s each on 16 vCPUs (AMD EPYC, Intel Xeon).", "r²SCAN+rVV10 single point on a slab, with a search for lower electronic states, 2 runs (64 to 81 atoms): 536 to 550 s each on 16 vCPUs (AMD EPYC, Intel Xeon).", "optB88-vdW single point on a slab, with a search for lower electronic states, 2 runs (64 to 81 atoms): 158 to 184 s each on 16 vCPUs (AMD EPYC).", "RPBE single point on a slab, with a search for lower electronic states, 2 runs (64 to 81 atoms): 176 to 316 s each on 16 vCPUs (AMD EPYC, Intel Xeon).", "rev-vdW-DF2 force constants of an adsorbate by finite differences in the DFT code, 3 runs (81 atoms): 857 to 1,779 s each on 16 vCPUs (AMD EPYC, Intel Xeon)."]}